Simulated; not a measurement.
{"formula": "ScSb3S6", "space_group": "P2_1/m", "property": "Bader charges", "method": {"name": "r²SCAN+rVV10, with Bader's analysis of the density", "program": "our DFT code", "known_error": "In our tests on over 100 crystals, our DFT code's and VASP's mean charges of an element differed by 0.01 e in the median, and by about 0.3 e at most, in perchlorates, where our DFT code's match a calculation with all the electrons."}, "notes": ["Sites are numbered by element in the order of the structure's list, and are given only where an element's atoms differ by 0.05 e or more.", "A Bader charge is not an oxidation state: in a salt it's usually smaller, and in an alloy it also counts how the atoms share the space.", "Our own script averages the atoms' charges, and gives any maximum of the density on a bond between two like atoms of a non-metal or metalloid to those atoms.", "The values leave out spin–orbit coupling.", "The remaining notes are on the crystal's structure and ground state.", "Without spin–orbit coupling, a narrow gap in r²SCAN+rVV10 of a compound of Sb, Te, Hg or Tl can be too wide as well as too narrow."], "values": {"mean_charges_e": {"Sc": 1.87, "Sb": 1.25, "S": -0.94}, "charges_of_unlike_sites_e": {"Sb1": 1.24, "Sb2": 1.23, "Sb3": 1.29, "S1": -0.81, "S2": -0.88, "S3": -0.83, "S4": -0.99, "S5": -1.0, "S6": -1.11}, "mean_basin_volumes_Å3": {"Sc": 10.6, "Sb": 22.9, "S": 25.8}}, "structure": {"cell": {"a": 10.998, "b": 3.721, "c": 11.532, "beta": 97.74}, "sites": [["Sc", "2e", 0.1814, 0.25, 0.0227], ["Sb", "2e", 0.3367, 0.25, 0.4043], ["Sb", "2e", 0.5734, 0.25, 0.1648], ["Sb", "2e", 0.9869, 0.25, 0.7122], ["S", "2e", 0.1138, 0.25, 0.4342], ["S", "2e", 0.2728, 0.25, 0.7954], ["S", "2e", 0.6306, 0.25, 0.4496], ["S", "2e", 0.6298, 0.25, 0.9667], ["S", "2e", 0.7981, 0.25, 0.8036], ["S", "2e", 0.9544, 0.25, 0.1003]], "relaxed_in": "r²SCAN+rVV10", "starting_structure": "a calculated one from the Alexandria database"}, "ground_state": {"method": "r²SCAN+rVV10", "program": "our DFT code", "energy_above_hull_meV_per_atom": 50, "magnetic_order": "none"}, "run_times": {"this_property": ["Our DFT code, r²SCAN+rVV10 single point with Bader charges (20 atoms, 90 k-points): 15 s on 16 vCPUs (AMD EPYC)."]}}